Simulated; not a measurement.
{"formula": "Zr3Pd4", "space_group": "R-3", "property": "surface energy and work function", "of": {"face": "(1 1 -2 0)", "termination": "half a plane of Pd, with Zr at 0.82 Å beneath it as cut"}, "method": {"name": "r²SCAN on a slab", "program": "dft", "known_error": "In our r²SCAN tests, work functions were 0.2 eV too low on average and up to 0.7 (37 faces of 16 crystals), and five elements' mean surface energies within 21% of measurement; compounds' are untested."}, "notes": ["The surface stress is rough: in our test on one face of a metal, it went from 0.8 to 1.9 N/m with the mesh and the thickness.", "The cut leaves half of one plane on each side, and a face that ends in a whole plane can have very different values.", "The slab is bare and stoichiometric. A learned potential (PET-OMat) chose its cut and starting positions, from which r²SCAN relaxed it. A reconstruction may have been missed, and no other thickness was tried."], "values": {"surface_energy_J_per_m2": 1.64, "work_function_eV": 3.95, "tensile_surface_stress_averaged_over_directions_N_per_m": 1.4, "outer_atoms_move_out_from_slab_middle_A": {"Pd": {"least": -0.34, "greatest": -0.15}}}, "structure": {"cell": {"a": 12.562, "c": 5.549}, "sites": [["Zr", "18f", 0.0426, 0.2164, 0.2236], ["Pd", "3a", 0, 0, 0], ["Pd", "3b", 0, 0, 0.5], ["Pd", "18f", 0.054, 0.2695, 0.7078]], "relaxed_in": "r²SCAN", "starting_structure": "a calculated one from the Materials Project", "slab": {"atoms": 56, "thickness_A": 12.6, "surface_cell": {"a": 5.55, "b": 14.62, "gamma": 97.3}}}, "ground_state": {"method": "r²SCAN", "program": "dft", "energy_above_hull_meV_per_atom": 19, "magnetic_order": "none"}, "notes_on_the_results": {"notes": ["The cut breaks 29.8 Zr–Pd (2.79 to 3.07 Å), 9.9 Pd–Pd (2.83 to 3.31 Å) and 7.5 Zr–Zr (3.27 to 3.52 Å) bonds per nm², for the two new faces together.", "Another cut of this face gives 1.65 J/m², as the mean of its two sides."]}, "run_times": {"this_property": ["The learned potential PET-OMat, first guess at the structure, which DFT may not use (14 atoms): 8 s on 4 vCPUs (AMD EPYC).", "The learned potential PET-OMat, screening and relaxations of candidate slabs, 3 runs (at most 112 atoms): from 67 s (1 face) to 5.9 min (13 faces) on 16 vCPUs (AMD EPYC), summing to 8.9 min.", "r²SCAN relaxation in a fixed cell, 6 runs (cell with vacuum): from 95 s (28 atoms, 35 k-points, 4 steps) to 6.1 min (84 atoms, 15 k-points, 7 steps) on 16 vCPUs, summing to 25 min.", "r²SCAN single point, 11 runs: from 39 s (14 atoms, 840 k-points) to 4.2 min (84 atoms, 32 k-points, cell with vacuum) on 16 vCPUs, summing to 23 min.", "Together these used 15 vCPU-hours.", "These runs were for 6 cuts of its faces together."]}}